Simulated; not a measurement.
{"formula": "Ti3SiC2", "space_group": "P6_3/mmc", "property": "sound speeds, the Debye temperature, and rough estimates of the thermal conductivity", "method": {"name": "Christoffel's equation for sound, starting from the crystal as relaxed in SCAN", "program": "VASP 6.6.1", "run_in": "SCAN", "by_quantity": ["Debye temperature, longitudinal speed of sound, transverse speed of sound: SCAN, from the elastic constants"], "in_general": "The elastic constants, from strained cells in the ground state's own method, give the speeds and the Debye temperature. Cahill's model gives the conductivity of a glass, and Slack's formula a rough one for the crystal, with no scattering calculated and the anharmonicity guessed from Poisson's ratio. In our test on 51 measured crystals, with r²SCAN's elastic constants, Slack's was typically off by a factor of 2.6, either way. The ground state's own program gives the stresses. Our own scripts fit the elastic constants to them, and apply the published formulas."}, "values": {"longitudinal_sound_speed_of_a_polycrystal_in_km/s": 9.36, "shear_sound_speed_of_a_polycrystal_in_km/s": 5.75, "Debye_mean_of_the_sound_speeds_in_km/s": 6.35, "highest_sound_speed_in_any_direction_in_km/s": 9.45, "lowest_sound_speed_in_any_direction_in_km/s": 5.54, "acoustic_impedance_of_a_polycrystal_in_MRayl": 42.5, "Debye_temperature_from_the_elastic_constants_in_K": 827, "least_lattice_thermal_conductivity_at_300_K_by_Cahill's_model_in_W/(m_K)": 1.53, "lattice_thermal_conductivity_at_300_K_by_Slack's_formula_in_W/(m_K)": null}, "structure": {"cell": {"a": 3.06, "c": 17.654}, "sites": [["Ti", "2a", 0, 0, 0], ["Ti", "4f", "1/3", "2/3", 0.135], ["Si", "2b", 0, 0, 0.25], ["C", "4f", "1/3", "2/3", 0.5724]], "relaxed_in": "SCAN", "starting_structure": "a measured one from the Crystallography Open Database"}, "notes_on_the_results": {"notes": ["Sound, from the elastic constants by VASP's SCAN: in a polycrystal 9.36 km/s lengthwise and 5.75 in shear, from a bulk modulus of 197 GPa, a shear modulus of 150 GPa and a density of 4.54 g/cm³. Its acoustic impedance is 42.5 MRayl.", "The three waves' speeds in km/s are 9.27, 5.92 and 5.74 along a; 9.16, 5.92 and 5.92 along c. Over all directions they range from 5.54 to 9.45.", "Debye temperature: 827 K, from a mean speed of 6.35 km/s, which is over the single crystal's directions and weights the slowest waves most.", "Cahill's model gives 1.53 W/(m K) at 300 K for the conductivity that its lattice would have as a glass, which is roughly the least that it could have.", "In SCAN it is a metal, whose electrons carry and scatter heat, so Slack's estimate is left out."]}, "run_times": {"this_calculation": ["The learned potential PET-OMat, finite-difference Hessian to precondition DFT's relaxation, 4 runs (12 atoms): 5 to 6 s each on 4 vCPUs (AMD EPYC), summing to 23 s.", "VASP, SCAN relaxation in a fixed cell for the elastic constants, 2 runs (12 atoms, 1,444 k-points, 3 steps): 10 to 12 min each on 16 vCPUs (AMD EPYC).", "VASP, SCAN relaxation in a fixed cell for the elastic constants, 2 runs (12 atoms, 1,444 k-points): 16 min (3 steps) and 39 min (5 steps) on 32 vCPUs (AMD EPYC).", "Together these used 35 vCPU-hours."]}}